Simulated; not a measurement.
{"series": "Loss of H from MCp2H as a radical, in the gas", "what_changes": "the central atom, M", "about": "These values are gathered from the members' own records, and the series may have further members that aren't given here. A pair of members is compared in the methods that have both. The methods disagree on it if two put it in opposite orders, each by more than any stated margin, and it's otherwise too close to tell if one is within that margin. Signs are counted likewise. A percentage is null where the mean size is within the margin. Agreement between methods doesn't show that they're right.", "quantities": [{"quantity": "the reaction's enthalpy at 298 K, in kJ/mol", "methods_and_checks": ["Single points, in Gaussian bases, on PBE0-D3(BJ) structures, with shared vibrational and spin–orbit terms. CCSD(T) is in a triple-zeta basis, with MP2's correction to quadruple zeta. A member may never have been made. The check that follows covers only the members that are marked as within it. On 30 measured transition metals' bond enthalpies (nearly all to F, Cl or methyl, and none of them to Zr or Hf), ωB97M-V is off by a mean of 18 kJ/mol (4.8%), and passes the marks that were set beforehand."], "members": [{"member": "ScCp2H", "ωB97M-V": 283.1, "PBE0-D3(BJ)": 270.0, "r²SCAN-D4": 279.2, "ωB97M(2)": 291.6, "CCSD(T)": 296.5}, {"member": "YCp2H", "note": "The DFT code warned of YCp2 in CCSD(T) (large singles), so that method's value is less sure.", "ωB97M-V": 321.8, "PBE0-D3(BJ)": 299.1, "r²SCAN-D4": 303.3, "ωB97M(2)": 307.2, "CCSD(T)": 315.7}, {"member": "LaCp2H", "note": "CCSD(T) is unsure for LaCp2, whose T1 diagnostic is 0.070.", "ωB97M-V": 297.8, "PBE0-D3(BJ)": 274.4, "r²SCAN-D4": 276.6, "ωB97M(2)": 285.5, "CCSD(T)": 296.5}], "agreement": {"margin": 4.0, "all methods": {"on_each_member's_sign": {"agree": 3, "disagree": 0}, "on_each_pair's_order": {"agree": 2, "disagree": 1}}, "PBE0-D3(BJ) against ωB97M-V": {"on_each_member's_sign": {"agree": 3, "disagree": 0}, "on_each_pair's_order": {"agree": 3, "disagree": 0}, "mean_difference": -19.7, "mean_absolute_difference_as_percent_of_the_mean_size": 6.6, "mean_absolute_difference_in_changes_between_members_as_percent_of_their_mean_size": 26.6}, "r²SCAN-D4 against ωB97M-V": {"on_each_member's_sign": {"agree": 3, "disagree": 0}, "on_each_pair's_order": {"agree": 2, "disagree": 0, "too_close_to_tell": 1}, "mean_difference": -14.5, "mean_absolute_difference_as_percent_of_the_mean_size": 4.8, "mean_absolute_difference_in_changes_between_members_as_percent_of_their_mean_size": 44.7}, "ωB97M(2) against ωB97M-V": {"on_each_member's_sign": {"agree": 3, "disagree": 0}, "on_each_pair's_order": {"agree": 2, "disagree": 1}, "mean_difference": -6.13, "mean_absolute_difference_as_percent_of_the_mean_size": 3.9, "mean_absolute_difference_in_changes_between_members_as_percent_of_their_mean_size": 59.7}, "CCSD(T) against ωB97M-V": {"on_each_member's_sign": {"agree": 3, "disagree": 0}, "on_each_pair's_order": {"agree": 2, "disagree": 0, "too_close_to_tell": 1}, "mean_difference": 2.0, "mean_absolute_difference_as_percent_of_the_mean_size": 2.3, "mean_absolute_difference_in_changes_between_members_as_percent_of_their_mean_size": 50.4}}}, {"quantity": "the length of the bond that breaks, in Å", "methods_and_checks": ["Relaxed in PBE0-D3(BJ), in the DFT code. On 33 measured gas-phase bond lengths, PBE0-D3(BJ) is off by a mean of 0.009 Å (0.5%), and passes the marks that were set beforehand."], "members": [{"member": "ScCp2H", "PBE0-D3(BJ)": 1.828}, {"member": "YCp2H", "PBE0-D3(BJ)": 2.005}, {"member": "LaCp2H", "PBE0-D3(BJ)": 2.107}]}]}